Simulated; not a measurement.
{"formula": "VPd2Pt", "space_group": "P2_1/m", "property": "electric field gradients and quadrupole couplings", "method": {"name": "r²SCAN", "program": "our DFT code", "known_error": "These runs use our DFT code's usual PAW data, as the ground state did."}, "notes": ["The gradients are for atoms at rest. Vzz is the tensor's principal value of largest size. A coupling is the size of eQVzz/h, for the isotope's tabulated quadrupole moment Q (Stone, IAEA, INDC(NDS)-0833, 2021). A site's number counts its element's sites in the structure's order.", "Spin–orbit coupling is left out, which can move the gradients at and beside Pt. In our tests it moved some heavy elements' by next to nothing, and Bi's in Bi₂Se₃ by over half.", "We haven't compared a gradient at Pt with measurement, so the known error doesn't cover it.", "The gradients are those of the magnetic state, whose order, uneven filling of the orbitals or slight distortion can give a site a gradient or an asymmetry that the structure's symmetry forbids. Where it makes a site's atoms differ, the largest is given. An NQR line leaves out the hyperfine field of that order, which would split it.", "The remaining notes are on the crystal's structure and ground state.", "r²SCAN can give a metal moments that are too large, or that the real one lacks, and can choose the wrong order."], "caution": "Some of these results are doubtful; see the notes after them.", "structure": {"cell": {"a": 5.275, "b": 4.25, "c": 5.423, "beta": 103.9}, "sites": [["V", "2e", 0.1285, 0.25, 0.2781], ["Pd", "2e", 0.6353, 0.25, 0.4164], ["Pd", "2e", 0.6553, 0.25, 0.9123], ["Pt", "2e", 0.1292, 0.25, 0.7774]], "relaxed_in": "r²SCAN", "starting_structure": "a calculated one from the Alexandria database"}, "values": {"sites": {"V": {"Vzz_1e21_V_per_m2": 2.62, "asymmetry": 0.77, "isotope": "51V", "quadrupole_coupling_size_MHz": 3.3, "highest_NQR_line_MHz": 0.662}, "Pd1": {"Vzz_1e21_V_per_m2": 5.35, "asymmetry": 0.36, "isotope": "105Pd", "quadrupole_coupling_size_MHz": 85.3, "highest_NQR_line_MHz": 25.0}, "Pd2": {"Vzz_1e21_V_per_m2": 1.87, "asymmetry": 0.16, "isotope": "105Pd", "quadrupole_coupling_size_MHz": 29.8, "highest_NQR_line_MHz": 8.9}, "Pt": {"Vzz_1e21_V_per_m2": -10.1, "asymmetry": 0.75, "Vzz_axis": "towards a neighbouring Pd"}}}, "ground_state": {"method": "r²SCAN", "program": "our DFT code", "energy_above_hull_meV_per_atom": 50, "magnetic_order": "antiferromagnetic"}, "notes_on_the_results": {"notes": ["By Löwdin's projections in our DFT code, Pt's d orbitals hold 8.96 electrons, and dxy + dx²−y² − (dxz + dyz)/2 − dz² is −0.03, with z along the axis of Vzz. These counts move charge from anions to cations, so they compare only between sites with like neighbours, and to about 0.03 electron. A positive imbalance makes Vzz more positive, but uneven p orbitals, which aren't counted, often outweigh it.", "The gradient at Pd1, Pd2 and Pt is what is left of large parts that cancel. In our repeats of gradients over 0.3 × 10²¹ V/m² that passed our other checks, our DFT code's and VASP's sizes differed by over a quarter at 3 of 36 sites of Pd.", "At V, Pd1 and Pd2, a coarser mesh of k-points may change the gradient by up to a quarter, or by 0.04 × 10²¹ V/m² where it is small."]}, "run_times": {"this_property": ["Our DFT code, r²SCAN single point with electric field gradients (8 atoms, 3,380 k-points, spin-polarised): 3.8 min on 16 vCPUs (Intel Xeon).", "Our DFT code, r²SCAN single point with electric field gradients on a coarser k-mesh as a check (8 atoms, 1,536 k-points, spin-polarised): 1.9 min on 16 vCPUs (Intel Xeon).", "Our DFT code, r²SCAN single point (8 atoms, 720 k-points, spin-polarised): 2.8 min on 16 vCPUs (Intel Xeon).", "Together these used 2.3 vCPU-hours."]}}